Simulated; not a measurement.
{"formula": "YRh5SnP2", "space_group": "P4/mmm", "property": "band gap", "method": {"name": "HSE06, without phonons or spin–orbit coupling, but for the values that name the coupling", "program": "dft", "known_error": "In our tests HSE06 closed several narrow gaps, of up to 0.3 eV, and an optical one of 0.75 eV. A zero can also be false where the real crystal has a lower symmetry."}, "structure": {"cell": {"a": 4.017, "c": 8.589}, "sites": [["Y", "1a", 0, 0, 0], ["Rh", "1d", 0.5, 0.5, 0.5], ["Rh", "4i", 0, 0.5, 0.2655], ["Sn", "1b", 0, 0, 0.5], ["P", "2h", 0.5, 0.5, 0.1378]], "relaxed_in": "r²SCAN", "starting_structure": "a calculated one from the Alexandria database"}, "values": {"band_gap_eV": 0.0, "band_gap_with_spin_orbit_eV": 0.0}, "ground_state": {"method": "r²SCAN", "program": "dft", "energy_above_hull_meV_per_atom": 0, "band_gap_eV": 0.0, "band_gap_with_spin_orbit_eV": 0.0, "magnetic_order": "none"}, "notes_on_the_results": {"notes": ["When HSE06 is made self-consistent with spin–orbit coupling, there is still no gap."]}, "run_times": {"this_property": ["HSE06 single point with band energies (9 atoms, 128 k-points, bands at 6 k-points): 20 s on 16 vCPUs (AMD EPYC).", "r²SCAN+SOC single point with band energies (9 atoms, 192 k-points, with a search for the band edges over many further k-points): 9 s on 16 vCPUs (AMD EPYC).", "HSE06+SOC single point with band energies (9 atoms, 128 k-points, bands at 2 k-points): 1.9 min on 32 vCPUs (AMD EPYC).", "Together these used 67 vCPU-minutes."]}}